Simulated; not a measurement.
{"formula": "MnInGaS4", "space_group": "R3m", "property": "one free layer's structure and bands, and the energy to peel it off the crystal", "method": {"name": "r²SCAN+rVV10", "program": "dft", "known_error": "Layers with moments or a Hubbard U are all but untested against measurement, and in our tests of r²SCAN+rVV10 on others its exfoliation energies lay within the wide scatter of measurements for three crystals and 35% under the one measurement for a fourth, and of gapless layers only graphene has been compared, whose work function it put 0.3 eV too low."}, "notes": ["The layer is polar, so its work functions are for its lower face and then its upper one, by the heights in its structure.", "The layer's values leave out spin–orbit coupling.", "The free layer keeps the order of spins that it has within the crystal, and no other was tried.", "r²SCAN can give a metal moments that the real one lacks, so the layer's may be false, and so may the bands that it has with them.", "The crystal's spins or orbitals distort it. The bulk structure given here averages that out, but the layer keeps it, and its strain and contacts are counted from the distorted crystal.", "The shortest contact between the crystal's layers is S–S.", "The layer was relaxed with about 14 Å of vacuum between its images, keeping its symmetry, and wasn't tested for distortions or unstable vibrations. Its cell is converged to about 0.3% by its stress, with any steps made between relaxations in fixed cells.", "The space group and the ground state are the bulk crystal's, as are the sizes of the errors in the later notes, though their warnings about the method hold for the layer too.", "The remaining notes are on the crystal's structure and ground state.", "A non-collinear magnetic order, of which none was calculated, may be lower.", "r²SCAN+rVV10 can give a metal moments that are too large, or that the real one lacks, and can choose the wrong order."], "caution": "Some of these results are doubtful; see the notes after them.", "values": {"exfoliation_energy_meV_per_Å2": 31.6, "exfoliation_energy_meV_per_atom": 56, "exfoliation_energy_from_a_better_stacking_meV_per_Å2": 32.6, "layer_band_gap_eV": 0.0, "layer_states_at_fermi_level_per_eV_per_atom": 0.2, "layer_band_overlap_eV": 0.34, "layer_work_function_eV": [3.82, 6.14], "layer_step_in_vacuum_level_eV": 2.32, "layer_magnetic_order": "antiferromagnetic", "layer_thickness_between_outermost_nuclei_Å": 9.17, "layer_strain_when_freed_percent": {"least": -1.1, "greatest": 1.4}, "layer_spacing_in_the_crystal_Å": 12.07, "shortest_contact_between_layers_Å": 3.6}, "structure": {"free_layer": {"layer_group_in_its_standard_setting": "cm11", "cell": {"a": 3.771, "b": 6.653, "gamma": 90.0}, "columns": ["element", "x", "y", "height_Å", "moment_within_its_sphere_μB"], "atoms": [["Mn", 0.0, 0.3368, 3.908, -3.87], ["Mn", 0.5, 0.8368, 3.908, 3.87], ["In", 0.0, 0.0006, 0.079, 0.0], ["In", 0.5, 0.5006, 0.079, 0.0], ["Ga", 0.0, 0.665, -3.717, 0.0], ["Ga", 0.5, 0.165, -3.717, 0.0], ["S", 0.0, 0.9959, -4.585, 0.0], ["S", 0.5, 0.4959, -4.585, 0.0], ["S", 0.0, 0.6671, -1.472, 0.0], ["S", 0.5, 0.1671, -1.472, 0.0], ["S", 0.0, 0.3319, 1.379, -0.01], ["S", 0.5, 0.8319, 1.379, 0.01], ["S", 0.0, 0.0069, 4.585, -0.02], ["S", 0.5, 0.5069, 4.585, 0.02]], "relaxed_in": "r²SCAN+rVV10"}, "bulk_crystal": {"cell": {"a": 3.801, "c": 36.214}, "sites": [["Mn", "3a", 0, 0, 0], ["In", "3a", 0, 0, 0.228], ["Ga", "3a", 0, 0, 0.4564], ["S", "3a", 0, 0, 0.1001], ["S", "3a", 0, 0, 0.3543], ["S", "3a", 0, 0, 0.5191], ["S", "3a", 0, 0, 0.9311]], "relaxed_in": "r²SCAN+rVV10", "starting_structure": "a calculated one from the Open Quantum Materials Database"}}, "ground_state": {"method": "r²SCAN+rVV10", "program": "dft", "energy_above_hull_meV_per_atom": 89, "magnetic_order": "antiferromagnetic"}, "notes_on_the_results": {"notes": ["By an estimate from runs of rigid layers, the crystal would gain 1.0 meV/Å² by sliding its layers to another stacking.", "The layer's bands overlap only slightly, and the method makes gaps too narrow, so the real layer may have one.", "The cell given is the layer's magnetic one, with 2 times the area of its chemical cell.", "The remaining notes are on the crystal's structure and ground state.", "In its magnetic order, a distortion strains the crystal by up to 0.3% and shifts atoms by up to 0.02 Å, which is averaged out in the structure that is given.", "The ground state's bands, in r²SCAN+rVV10, touch or overlap only slightly, and that functional can close a real gap."]}, "run_times": {"this_property": ["r²SCAN+rVV10 single point, 7 runs (14 atoms, spin-polarised): from 21 s (135 k-points, cell with vacuum) to 87 s (810 k-points) on 16 vCPUs (AMD EPYC), summing to 5.4 min.", "r²SCAN+rVV10 relaxation in a fixed cell, 7 runs (14 atoms, 135 k-points, spin-polarised, cell with vacuum): from 34 s (6 steps) to 54 s (5 steps) on 16 vCPUs (AMD EPYC), summing to 4.8 min.", "r²SCAN+rVV10 single point with band energies, 3 runs (14 atoms, 135 k-points, spin-polarised, cell with vacuum): from 38 s (bands at 55 k-points) to 51 s (bands at 114 k-points) on 16 vCPUs (AMD EPYC), summing to 2.3 min.", "Together these used 3.3 vCPU-hours."]}}